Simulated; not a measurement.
{"formula": "AgInGeSe4", "space_group": "I-4", "property": "Seebeck coefficient against doping and temperature", "of": {"carriers": "electrons"}, "method": {"name": "Boltzmann equation at a constant relaxation time, on HSE06's bands with spin–orbit coupling, as our own script fitted them to its levels and r²SCAN's", "program": "The DFT code and BoltzTraP2 26.3.1", "known_error": "In our only tests with gaps over 1 eV in r²SCAN, on three oxides and TiCoSb, whose gaps reach 2.2 eV, it fell short of all 14 measured coefficients, typically by a third."}, "notes": ["BoltzTraP2 interpolated the bands from 164 k-points that symmetry leaves distinct, and misses further points near the edges by about 1 meV.", "Each mass is that of one parabolic band with as many electrons and the same conductivity or Seebeck coefficient.", "The values without an axis are for grains of all orientations side by side.", "While one sign of carrier conducts, the coefficient depends on how the relaxation time changes with energy, and not on its length. The second set of values has scattering in proportion to the density of states, which in doped crystals missed measurements by more, nearly always falling short, and sometimes had the wrong sign.", "Doping only moves the Fermi level in the static crystal's bands, which is crude at 10²¹ per cm³. Phonon drag and polarons are left out, and whether the crystal can be so doped or so heated isn't calculated.", "The remaining notes are on the crystal's structure and ground state.", "r²SCAN+rVV10 puts Cu's and Ag's filled d levels too high, so such a compound's gap is typically 0.6 to 1.1 eV too narrow, and can close."], "caution": "Some of these results are doubtful; see the notes after them.", "values": {"net_doping_per_cm3": [1e+18, 1e+19, 1e+20, 1e+21], "seebeck_coefficient_microvolt_per_K": {"300 K": [-289, -119, -32, null], "600 K": [-381, -194, -66, null], "900 K": [-442, -250, -106, null]}, "seebeck_coefficient_with_scattering_by_density_of_states_microvolt_per_K": {"300 K": [-238, -79, -8, null], "600 K": [-324, -141, -18, null], "900 K": [-377, -186, -34, null]}, "seebeck_coefficient_by_axis_microvolt_per_K": {"a": {"300 K": [-289, -119, -32, null], "600 K": [-381, -194, -67, null], "900 K": [-442, -251, -110, null]}, "c": {"300 K": [-290, -119, -31, null], "600 K": [-382, -194, -62, null], "900 K": [-439, -247, -94, null]}}, "conductivity_over_relaxation_time_1e18_per_ohm_m_s": {"300 K": [0.14, 1.3, 9.5, null], "600 K": [0.12, 1.2, 9.1, null], "900 K": [0.11, 1.1, 8.2, null]}, "conductivity_over_relaxation_time_by_axis_1e18_per_ohm_m_s": {"a": {"300 K": [0.16, 1.5, 11, null], "600 K": [0.14, 1.4, 11, null], "900 K": [0.13, 1.2, 9.6, null]}, "c": {"300 K": [0.093, 0.89, 6.6, null], "600 K": [0.086, 0.83, 6.3, null], "900 K": [0.076, 0.74, 5.5, null]}}, "fermi_level_above_the_conduction_band_bottom_eV": {"300 K": [-0.02, 0.07, 0.32, null], "600 K": [-0.1, 0.04, 0.31, null], "900 K": [-0.2, -0.01, 0.27, null]}, "conductivity_mass_in_electron_masses": {"300 K": [0.21, 0.22, 0.3, null], "600 K": [0.23, 0.24, 0.31, null], "900 K": [0.25, 0.26, 0.34, null]}, "seebeck_mass_in_electron_masses": {"300 K": [0.2, 0.21, 0.23, null], "600 K": [0.21, 0.21, 0.24, null], "900 K": [0.22, 0.23, 0.28, null]}, "highest_power_factor_over_relaxation_time_1e10_W_per_m_K2_s": {"300 K": 1.8, "600 K": 5.7, "900 K": 14}, "doping_at_that_power_factor_per_cm3": {"300 K": 8e+18, "600 K": 3e+20, "900 K": 4e+20}, "seebeck_coefficient_at_that_power_factor_microvolt_per_K": {"300 K": -133, "600 K": -55, "900 K": -84}, "with_a_coefficient_of_at_least_100_microvolt_per_K": {"highest_power_factor_over_relaxation_time_1e10_W_per_m_K2_s": {"600 K": 4.9, "900 K": 9.3}, "doping_at_that_power_factor_per_cm3": {"600 K": 2e+19, "900 K": 1e+20}, "seebeck_coefficient_at_that_power_factor_microvolt_per_K": {"600 K": -138, "900 K": -101}}, "gap_of_these_bands_eV": 1.92}, "structure": {"cell": {"a": 6.02, "c": 10.547}, "sites": [["Ag", "2a", 0, 0, 0], ["In", "2b", 0, 0, 0.5], ["Ge", "2c", 0, 0.5, 0.25], ["Se", "8g", 0.2435, 0.2524, 0.356]], "relaxed_in": "r²SCAN+rVV10", "starting_structure": "a calculated one from the Alexandria database"}, "ground_state": {"method": "r²SCAN+rVV10", "program": "dft", "energy_above_hull_meV_per_atom": 19, "magnetic_order": "none"}, "notes_on_the_results": {"notes": ["The bands are r²SCAN's, corrected by a fit to HSE06's own levels at 45 k-points. Near the edges the fit misses a point that is left out of it by about 2 meV, on average.", "The bands have a gap of 1.92 eV, against a gap of 1.39 eV in r²SCAN with spin–orbit coupling.", "Within 0.3 eV of their bottom, the conduction bands have minima at Γ (one valley).", "A null Seebeck coefficient at one doping is where the Fermi level would lie over 0.5 eV beyond the gap, which wasn't calculated.", "The highest power factor is sought among the dopings of 10¹⁷ to 10²¹ per cm³ that give the coefficient the carriers' own sign, and leave the Fermi level within 0.5 eV of the gap. At 600 and 900 K it is still rising at one of those limits. At 600 and 900 K its coefficient is under 100 μV/K in size, so the carriers' own conduction of heat would leave a poor thermoelectric.", "The remaining notes are on the crystal's structure and ground state.", "The crystal lies 19 meV per atom above another structure of this formula, one from the Materials Project in space group I-4 too but with its atoms arranged differently."]}, "run_times": {"this_property": ["r²SCAN single point, 2 runs (7 atoms): 11 s (200 k-points) and 12 s (4×4×4 k-mesh) on 4 vCPUs (AMD EPYC).", "r²SCAN single point with band energies, 2 runs (7 atoms, 4×4×4 k-mesh): 7 s (bands at 3 k-points) and 13 s (bands at 44 k-points) on 4 vCPUs (AMD EPYC).", "r²SCAN+SOC single point with band energies, 4 runs (7 atoms, 4×4×4 k-mesh): from 23 s (bands at 26 k-points) to 39 s (bands at 71 k-points) on 16 vCPUs (Intel Xeon), summing to 2.0 min.", "r²SCAN+SOC single point with band energies, 3 runs (7 atoms, 4×4×4 k-mesh): from 19 s (bands at 3 k-points) to 38 s (bands at 5 k-points) on 4 vCPUs (Intel Xeon), summing to 85 s.", "Gaussian-process model of a hybrid's correction to the bands, 3 runs: 1 to 2 s each on 4 vCPUs (AMD EPYC), summing to 5 s.", "HSE06+SOC single point with band energies, 2 runs (7 atoms, 16 k-points, light settings): 2.8 min (bands at 18 k-points) and 4.1 min (bands at 22 k-points) on 16 vCPUs (Intel Xeon).", "BoltzTraP2, band interpolation and Boltzmann transport (7 atoms, 12 bands, 164 irreducible k-points): 15 s on 4 vCPUs (AMD EPYC).", "BoltzTraP2, band interpolation and search for valleys (7 atoms, 12 bands, 164 irreducible k-points): 9 s on 4 vCPUs (AMD EPYC).", "Together these used 2.6 vCPU-hours."]}}